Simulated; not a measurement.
{"formula": "Al2O3", "space_group": "R-3c", "property": "point defect", "of": {"defect": "interstitial Co"}, "method": {"name": "r²SCAN supercell at one k-point, searched from several starting structures in PBEsol, corrected for its size, and set against HSE06's band edges", "program": "VASP 6.6.1, with our DFT code for the band edges and the permittivity, and pydefect 0.10.1 for the correction", "known_error": "Twenty-nine levels of Ti to Cu, nearly all in tetrahedral semiconductors, were 0.2 eV from measured ones on average, but both in gaps of over 3.5 eV were 0.8 too high; formation energies were 0.5 eV off for Schottky and Frenkel pairs, nearly all in halides, and a like calculation of neutral oxygen vacancies was 0.8 eV off."}, "notes": ["Charges from +4 to −3 were calculated, in a supercell of 80 atoms whose images lie 9.5 Å apart. There, at one mean-value k-point, away from Γ, VASP relaxed 29 defect structures with PBEsol, and then, with r²SCAN, the best at each charge that the defect held. A relaxation stops, often at its first step in the second functional, once it is predicted to gain under 4 meV more in the first or 8 meV in the second, and that gain is counted. One that runs out of steps may have up to 50 meV left. The size correction (after Kumagai and Oba) uses a static permittivity of 9.3 to 11.3 by axis.", "Only its likeliest places were calculated, so a lower one may have been missed. Only the nearest neighbours are listed, so longer bonds may be left out.", "The remaining notes are on the crystal's structure and ground state.", "The gap in r²SCAN is typically 20 to 30% too narrow, by our tests."], "caution": "Some of these results are doubtful; see the notes after them.", "values": {"stable_charges": null, "transition_levels": null, "formation_energy_with_fermi_level_at_valence_band_top_eV": null, "formation_energy_with_fermi_level_in_mid_gap_eV": null}, "structure": {"cell": {"a": 4.759, "c": 12.995}, "sites": [["Al", "12c", 0, 0, 0.1481], ["O", "18e", 0.3064, 0, 0.25]], "relaxed_in": "r²SCAN", "starting_structure": "a measured one from the Crystallography Open Database"}, "ground_state": {"method": "r²SCAN", "program": "our DFT code", "energy_above_hull_meV_per_atom": 0, "magnetic_order": "none"}, "notes_on_the_results": {"notes": ["The band edges are HSE06's, by our DFT code, 8.1 eV apart. Aligned by the mean electrostatic potential, HSE06's valence-band top lies 0.89 eV below r²SCAN's, and its conduction-band bottom 0.05 eV above r²SCAN's, whose gap is 7.16 eV with the supercell's settings. Unless it is said below, a deep level stays put while those edges move, so its depth changes by that edge's shift.", "The defect's levels aren't settled, since at a charge of −1 a run didn't finish or didn't settle.", "The study goes on without counting those runs of the defect, so none of the numbers below is settled. As the Fermi level rises through the gap, the defect's charge goes from +3 to +2, then +1, then −1, then −3. (+3/+2) lies 2.48 eV above the valence-band top and 5.61 eV below the conduction-band bottom. (+2/+1) lies 3.55 eV above the valence-band top and 4.55 eV below the conduction-band bottom. (+1/−1) lies 7.24 eV above the valence-band top and 0.86 eV below the conduction-band bottom. It takes more than one electron at once (negative U), and there the charge 0 lies 0.17 eV higher. (−1/−3) lies 8.04 eV above the valence-band top and 0.06 eV below the conduction-band bottom. It takes more than one electron at once (negative U), and there the charge −2 lies 0.16 eV higher.", "At a charge of +3, it has 6 O at 1.88 Å and 2 Al at 2.26 Å. At a charge of +2, with one unpaired electron and 85% of the atoms' spin on one Co, it has 6 O at 1.91 to 2.03 Å and 2 Al at 2.22 Å. At a charge of +1, with two unpaired electrons and 89% of the atoms' spin on one Co, it has 6 O at 2.04 Å and 2 Al at 2.18 Å. At a charge of −1, it has 2 O at 1.84 Å and 1 Al at 2.06 Å. At a charge of −3, it has 2 O at 1.96 to 2.13 Å and 4 Al at 2.10 to 2.20 Å, and one O atom has moved 1.4 Å away from it.", "Formation energy, not settled: 5.34 eV with the Fermi level in mid-gap (−4.74 eV at the valence-band top and 7.56 eV at the conduction-band bottom), under the conditions of growth that favour the defect most, with a chemical potential, counted from the element at 0 K, of 0.00 eV for Co, in equilibrium with elemental Co. Where the energy is below zero, the defect would form until it had moved the Fermi level.", "At a charge of +2 the defect can capture an electron from the conduction-band bottom, which frees 4.55 eV. Its luminescence isn't settled, since its levels aren't, so these numbers are only for information. The atoms then move, by 1.2 amu^½ Å in mass-weighted distance, and give 1.49 eV to phonons, so the emission peaks at 3.06 eV. Of that relaxation, 0.49 eV is the correction for the cell's size, mostly for the ions' polarisation beyond it. The motion and its forces are only those within the cell. By the forces that set off that motion, the phonons' mean energy is 87 meV, and so the Huang–Rhys factor is 17. That makes the band 0.85 eV wide at half its height in the cold, and 0.88 eV at 300 K. The two states' parabolas cross 1.6 eV up, which is the classical barrier to capture without light. Any error in HSE06's gap passes into these energies.", "At a charge of −1 at least one starting structure didn't settle, or rearranged the whole cell, and is left out. Where Co has a partly filled d or f shell, its levels are less sure, since r²SCAN misplaces such a shell. The spin isn't settled, since with three unpaired electrons the charge of +2 lies only about 0.09 eV higher than with one. That near the conduction-band bottom, and at so high a charge, (−1/−3) may not lie in the gap at all, given the error of the correction for the cell's size.", "No functional gave this defect settled charges or levels, so there are none to compare. The defect wasn't calculated in DD-RSH-CAM.", "Across a series of dopants between the atoms in this crystal, r²SCAN, HSE06 and DD-RSH-CAM agree on the trend of the levels that all three give as values. Among 8 dopants, 30 pairs of those levels have the same charges and lie at least 5% of the gap apart in some functional, and all three put 30 of these pairs in the same order. That leaves out any level that one of them doesn't settle, on which they may agree less. On whether a dopant can turn positive, negative, both or neither anywhere in the gap, they agree for 8 of the 8 whose stable charges all three give."]}, "run_times": {"this_property": ["Our DFT code, r²SCAN single point (10 atoms, 100 k-points): 6 s on 4 vCPUs (Intel Xeon).", "Our DFT code, HSE06 single point with band energies (10 atoms, 4×4×4 k-mesh, bands at 1 k-point): 9 s on 16 vCPUs (AMD EPYC).", "Our DFT code, r²SCAN single point with band energies (10 atoms, 6×6×6 k-mesh, bands at 4 k-points): 5 s on 4 vCPUs (Intel Xeon).", "Our DFT code, r²SCAN DFPT Γ-point phonons, permittivity and Born charges with their ground state (10 atoms, 100 k-points, further k-points of its own for the field's response): 9 s on 16 vCPUs (AMD EPYC).", "pydefect, finite-size charge corrections, 35 runs: 1 to 3 s each on 4 vCPUs (AMD EPYC), summing to 76 s.", "Its runs, timed or not, include those on the perfect crystal, and any on an element, but not those behind its hull of competing phases."]}}